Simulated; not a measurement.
{"formula": "EuAl3AmO7", "space_group": "Cmm2", "property": "Bader charges", "method": {"name": "r²SCAN, with Bader's analysis of the density", "program": "our DFT code", "known_error": "In our tests on over 100 crystals, our DFT code's and VASP's mean charges of an element differed by 0.01 e in the median, and by about 0.3 e at most, in perchlorates, where our DFT code's match a calculation with all the electrons."}, "notes": ["Sites are numbered by element in the order of the structure's list, and are given only where an element's atoms differ by 0.05 e or more.", "A Bader charge is not an oxidation state: in a salt it's usually smaller, and in an alloy it also counts how the atoms share the space.", "Our own script averages the atoms' charges, and gives any maximum of the density on a bond between two like atoms of a non-metal or metalloid to those atoms.", "Electrons between the atoms, as in an electride, count as an atom's unless the density has a maximum there.", "The values leave out spin–orbit coupling.", "The remaining notes are on the crystal's structure and ground state.", "Nearly all the compounds of Am from which the hull is built are copies of like elements' compounds, so a missing competing phase is likelier than usual.", "r²SCAN can make the volume of a compound of divalent Eu 5% too small.", "A partly filled 5f shell has several states in r²SCAN, and a calculation can end in one that is up to 0.1 eV per atom above the lowest, with another gap and another ranking of the magnetic orders. In our tests against measurement, r²SCAN bound trivalent americium too weakly, by about 0.8 eV for each Am atom, and tetravalent by 0.4. So it can make americium divalent where it really isn't.", "The ground state's moments on americium are the spins alone, without the orbital moments that spin–orbit coupling brings. In trivalent americium, the usual kind, the orbital moment cancels the spin, so americium may really have no moment.", "r²SCAN can give a metal moments that are too large, or that the real one lacks, and can choose the wrong order."], "caution": "The crystal's structure or ground state is in some doubt; see the notes after the results.", "values": {"mean_charges_e": {"Eu": 1.84, "Al": 2.55, "Am": 1.98, "O": -1.64}, "charges_of_unlike_sites_e": {"O1": -1.67, "O2": -1.66, "O3": -1.57, "O4": -1.57, "O5": -1.67, "O6": -1.67}, "mean_basin_volumes_Å3": {"Eu": 17.4, "Al": 3.5, "Am": 19.1, "O": 16.0}}, "structure": {"cell": {"a": 11.071, "b": 11.075, "c": 5.185}, "sites": [["Eu", "4e", 0, 0.1613, 0], ["Al", "4c", 0.25, 0.25, 0.4881], ["Al", "4d", 0.1436, 0, 0.5271], ["Al", "4e", 0, 0.3564, 0.4507], ["Am", "4d", 0.3381, 0, 0.9774], ["O", "2a", 0, 0, 0.6634], ["O", "2b", 0, 0.5, 0.3127], ["O", "4d", 0.1428, 0, 0.1926], ["O", "4e", 0, 0.3611, 0.7856], ["O", "8f", 0.1245, 0.2877, 0.2976], ["O", "8f", 0.2136, 0.1243, 0.6804]], "relaxed_in": "r²SCAN", "starting_structure": "a guess, made by putting other elements into another crystal's structure, with its cell estimated from like compounds, by learned potentials and a fit to DFT's volumes"}, "ground_state": {"method": "r²SCAN", "program": "our DFT code", "energy_above_hull_meV_per_atom": 0, "magnetic_order": "ferromagnetic", "kind_of_order_is_decided_in_this_method": false}, "notes_on_the_results": {"notes": ["The remaining notes are on the crystal's structure and ground state.", "The magnetic order is undecided, since the lowest states are too close to rank with confidence.", "The ground state's Fermi level lies less than 0.1 eV below a gap of about 1.2 eV, with 2 holes between them for every 24 atoms. r²SCAN puts europium's filled 4f states too high, which often closes a gap, and then makes its magnetic order unreliable. In that functional the crystal's electrons nearly fill whole bands, so the real one may well be a semiconductor. r²SCAN puts the filled 5f levels of americium too high and the empty ones too low, which can close a gap, and then makes its magnetic order unreliable. Such salts are usually insulators, so the real crystal may well have a gap."]}, "run_times": {"this_property": ["Our DFT code, r²SCAN single point with Bader charges (24 atoms, 384 k-points, spin-polarised): 2.9 min on 16 vCPUs (AMD EPYC)."]}}